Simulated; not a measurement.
{"step": "Si3H8* → SiH3SiH2* + SiH3*", "face": "ScSi(010)", "about": "Part of a network of reactions for the thermal atomic layer deposition of ScSi on itself. The slab was cut from the crystal at rev-vdW-DF2's lattice (a = 3.975, b = 9.870, c = 3.658 Å), and is 7.6 Å thick, with its lowest 50% of atoms held and Sc and Si outermost. In rev-vdW-DF2 it had the lowest surface energy of 26 endings of 9 low-index faces that aren't polar, each in its smallest cell, at chemical potentials midway between those of the film's equilibria with its two neighbouring solids. In rev-vdW-DF2's tests of this slab with Cl, CO and an adatom, a finer k-mesh than the energies' moved an energy of adsorption by up to 0.01 eV (0.6%), a wider cell (where the site was the same) by 0.007 eV (0.3%), and more held layers by 0.02 eV (1.1%), where the percentages are of those energies' mean size. Its low work function can bring the program's warning of density in the vacuum, but 7.5 Å more vacuum moved the energies of HN(CH₃)₂, CH₃ and Br by at most 0.001 eV (0.1% of their binding).", "method": "Plane-wave PAW DFT in our DFT code. rev-vdW-DF2 made the structures and vibrations, from starts that learned potentials proposed, and r²SCAN+rVV10, optB88-vdW and RPBE are single points on those structures. optB88-vdW is close kin to rev-vdW-DF2, so their agreement shows little, and RPBE has no dispersion, so it binds large fragments too weakly. A star marks what is adsorbed. Each fragment is alone in its cell on a clean face, where a film that grows is crowded and rough. Energies are electronic, with no zero-point energy unless they say so. The slab is Sc32Si32, with its lowest 32 atoms held, in a cell of 1.16 nm² by 25 Å, with a dipole correction. Its k-mesh is 2×2 shifted for structures and 3×3 for energies, which are extrapolated from a Gaussian smearing of 0.2 eV. Each energy had a search for lower electronic states. rev-vdW-DF2's also tested for a magnet, and the other methods have spin only where it found one. Wavenumbers are with the slab held still, so by the reduced mass the stretch of a bond to one of its atoms is too low, by up to about half where that atom is much the lighter. Reactants and products are each at their lowest found, and apart, from runs that aren't among those timed here. For a metal complex that any cycle doses, a whole silane, H2, O2, O3 and N2O, that is only among the forms in which it lands from the gas. Free molecules and solids were relaxed in rev-vdW-DF2 too, in cells and meshes of their own, and each method has one cutoff for them and the slab. Atoms count as bonded within 1.22 times the sum of their covalent radii plus 0.1 Å, and hollows of different stacking aren't told apart.", "search": "The learned potential PET-MAD began 18 scans and 40 guesses with the bonds half made, and refined the lowest, which it also tried at 24 other places. Another learned potential climbed from 32 copies of the lowest tops. DFT tried 2 of the lowest paths, and a lower one may exist. Moves between sites and conformers are taken to be faster than the step. One calculator jumped between all these structures, which is the likely cause of any warning on its trajectory's energy.", "known_errors": ["Against 15 barriers of small molecules on Ru, Rh, Ir and NiAl, derived from measurements (three are those of functionals that match molecular beams, one of them RPBE), the mean absolute error was 0.41 eV (46% of the mean size) in rev-vdW-DF2, 0.50 (55%) in r²SCAN+rVV10, 0.35 (39%) in optB88-vdW and 0.16 (18%) in RPBE. On average rev-vdW-DF2 put the 7 from the gas 0.56 eV (77%) too low, the 5 splittings on the surface 0.29 eV (31%) too low and the 3 recombinations 0.28 eV (22%) too high. In rev-vdW-DF2, 29 differences between them of over 0.2 eV (0.87 on average) were 58% off, and 86% had the right sign. So rev-vdW-DF2 missed our pass mark (0.2 eV and 25%, with differences under 50% off and 85% right in sign). RPBE met it. Trends between faces are barely tested. No measured case had a halogen, a precursor or a large ligand, or was on Mo or a silicide.", "A random 162 steps were searched again on PET-MAD alone, about three times as hard and from another seed. In rev-vdW-DF2 its top was over 0.1 eV lower (about 14% of a typical barrier) in 24, and that much higher in 11. Only 10 of the lower ones were converged saddles that lead to the products, and those were at most 0.5 eV lower.", "As a test of the program alone, VASP made r²SCAN+rVV10 single points on the same structures for 1099 steps of smaller fragments without spin. Its barriers differed from our DFT code's by a mean 0.004 eV (0.6% of their mean size), and by at most 0.03."], "outcome": "The top is a saddle that was converged on DFT's forces, with a negative curvature along its mode. DFT relaxations from its two sides gave the structures before and after it. Those could stop at 0.05 eV/Å, so either may be a shelf and no true minimum. The Si–Si distance is already 3.03 Å in the minimum before this saddle, which is past what counts as a bond. DFT also followed that first stretch, and its top lies 0.06 eV lower in rev-vdW-DF2, though that is no converged saddle.", "top_above_the_reactants_eV": {"rev-vdW-DF2": 0.1, "r²SCAN+rVV10": 0.16, "optB88-vdW": 0.05, "RPBE": 0.07, "range": "0.11 eV, of values near zero (0.11 eV without RPBE)"}, "top_above_the_free_molecule_eV": {"rev-vdW-DF2": -2.17, "r²SCAN+rVV10": -2.2, "optB88-vdW": -2.17, "RPBE": -0.87, "range": "1.33 eV, 72% of their mean size (0.03 eV without RPBE)", "signs": "agree"}, "reaction_energy_eV": {"rev-vdW-DF2": -0.55, "r²SCAN+rVV10": -0.57, "optB88-vdW": -0.7, "RPBE": -0.82, "range": "0.27 eV, 41% of their mean size (0.15 eV without RPBE)", "signs": "agree"}, "rates": {"about": "By transition-state theory, at kT/h over the highest in free energy of the top and the two sides, with no tunnelling, diffusion or count of equivalent paths. Where two fragments meet, a constant is per site, and is to be multiplied by both coverages. The adsorbate's atoms vibrate harmonically on a rigid slab, with imaginary modes and those under 50 cm⁻¹ raised to that, which understates the entropy of what is loosely bound.", "°C": [200, 300, 400], "forward": {"rev-vdW-DF2_zero_point_change_to_the_top_eV": 0.0, "rev-vdW-DF2_prefactor_over_the_top_at_300_°C_per_s": "2.6e+13", "log10_rate_constant_per_s": {"rev-vdW-DF2": [12.3, 12.6, 12.7], "r²SCAN+rVV10": [11.7, 12.0, 12.3], "optB88-vdW": [12.8, 13.0, 13.1], "RPBE": [12.6, 12.8, 12.9], "range": [1.1, 1.0, 0.8], "range_without_RPBE": [1.1, 1.0, 0.8]}}, "backward": {"rev-vdW-DF2_zero_point_change_to_the_top_eV": -0.04, "rev-vdW-DF2_prefactor_over_the_top_at_300_°C_per_s": "1.2e+12", "log10_rate_constant_per_s": {"rev-vdW-DF2": [5.5, 6.6, 7.5], "r²SCAN+rVV10": [4.7, 6.0, 6.9], "optB88-vdW": [4.4, 5.8, 6.7], "RPBE": [3.0, 4.6, 5.7], "range": [2.5, 2.0, 1.8], "range_without_RPBE": [1.1, 0.8, 0.8]}}, "from_the_gas": {"about": "Of an ideal gas that is trapped at every collision, and then either leaves or takes this step, on 15 sites a nm².", "collisions_per_site_and_s_at_10_Pa": [8400.0, 7600.0, 7000.0], "log10_chance_per_collision": {"rev-vdW-DF2": [0.0, 0.0, 0.0], "r²SCAN+rVV10": [0.0, 0.0, 0.0], "optB88-vdW": [0.0, 0.0, 0.0], "RPBE": [0.0, 0.0, -0.1], "range": [0.0, 0.0, 0.1], "range_without_RPBE": [0.0, 0.0, 0.0]}}}, "in_rev-vdW-DF2": {"apart": {"Si3H8*": "Si to 2 Sc (×3); H to 1 Sc (×4)", "SiH3SiH2*": "Si to 2 Sc (×2); H to 1 Sc (×3)", "SiH3*": "Si to 2 Sc; H to 1 Sc"}, "along_the_path": {"before": {"eV_against_the_top_on_the_structures_mesh": -0.06, "parting_Si1–Si5_Å": 3.03, "bonded": "Si to 2 Sc and 1 Si; H to 1 Sc (×5); Si to 2 Sc (×2)"}, "top": {"eV_against_the_top_on_the_structures_mesh": 0.0, "parting_Si1–Si5_Å": 3.32, "bonded": "Si to 3 Sc and 1 Si; H to 1 Sc (×5); Si to 2 Sc (×2)"}, "after": {"eV_against_the_top_on_the_structures_mesh": -0.09, "parting_Si1–Si5_Å": 3.63, "bonded": "Si to 2 Sc and 1 Si; H to 1 Sc (×5); Si to 2 Sc (×2)"}}, "at_the_top": {"bonds_to_the_slab_Å": {"Si1–Si(s)": [2.55], "Si1–Sc(s)": [2.67, 3.11, 3.3], "H3–Sc(s)": [2.11], "H4–Sc(s)": [2.09], "Si5–Sc(s)": [2.84, 3.08], "H7–Sc(s)": [2.08], "Si8–Sc(s)": [3.12, 3.15], "H9–Sc(s)": [2.07], "H11–Sc(s)": [2.09]}, "own_bonds_Å": {"Si1–H2": 1.51, "Si1–H3": 1.59, "Si1–H4": 1.59, "Si5–H6": 1.52, "Si5–H7": 1.58, "Si5–Si8": 2.36, "Si8–H9": 1.55, "Si8–H10": 1.51, "Si8–H11": 1.56}, "bader_charge_e": -1.59, "bader_charges_e": {"Si1": 1.35, "Si5": 0.96, "Si8": 1.49}, "work_function_eV": {"clean": 2.93, "with_it": 3.93}, "d_band_centre_of_the_bonded_atoms_when_clean_eV": 1.38, "largest_move_of_a_slab_atom_Å": 0.22, "wavenumbers_cm-1": "53i 75 109 119 135 167 182 205 359 391 426 467 480 492 550 560 604 617 641 679 1031 1043 1067 1099 1103 1575 1605 1710 1743 1831 1977 2043 2073", "structure_Å": "Si1 0.00 0.00 1.85; H2 0.27 0.37 3.29; H3 0.79 -1.38 1.94; H4 -1.52 -0.46 1.98; Si5 2.63 1.97 2.28; H6 2.29 1.65 3.73; H7 1.38 2.91 2.07; Si8 4.09 3.82 2.48; H9 5.55 3.56 2.02; H10 4.45 4.19 3.89; H11 3.58 5.24 2.08; Si(s) 0.72 0.22 -0.58; Sc(s) 0.91 -2.40 0.10; Sc(s) 0.54 2.79 0.17; Sc(s) -1.96 0.22 0.05; Sc(s) 3.38 0.29 0.11; Sc(s) 3.04 5.58 0.09; Sc(s) 5.87 2.98 0.06"}}, "doubts": ["Some of these results are doubtful; see the notes after them."], "notes_on_the_results": {"doubts": ["On PET-MAD the molecule broke as it landed in 23 of 112 tries, so it probably also has a faster way to split than this one."]}, "run_times": ["a search for a fragment's poses with the learned potential PET-MAD (75 atoms): 835 s on 16 vCPUs (Intel Xeon).", "a search for a step's saddles with the learned potential PET-MAD (75 atoms): 975 s on 16 vCPUs (Intel Xeon).", "rev-vdW-DF2 search for a saddle and its ends in our DFT code, with the learned potential PET-MAD choosing the steps, 3 runs (75 atoms): 336 to 748 s each on 16 vCPUs (AMD EPYC, Intel Xeon).", "rev-vdW-DF2 relaxation of a slab in our DFT code (64 atoms): 66 s on 16 vCPUs (Intel Xeon).", "rev-vdW-DF2 single point on a slab in our DFT code, with a search for lower electronic states, 3 runs (64 to 75 atoms): 26 to 551 s each on 16 vCPUs (AMD EPYC, Intel Xeon).", "r²SCAN+rVV10 single point on a slab in our DFT code, with a search for lower electronic states, 2 runs (64 to 75 atoms): 99 to 239 s each on 16 vCPUs (AMD EPYC, Intel Xeon).", "optB88-vdW single point on a slab in our DFT code, with a search for lower electronic states, 2 runs (64 to 75 atoms): 34 to 87 s each on 16 vCPUs (AMD EPYC, Intel Xeon).", "RPBE single point on a slab in our DFT code, with a search for lower electronic states, 2 runs (64 to 75 atoms): 48 to 88 s each on 16 vCPUs (Intel Xeon).", "searches for saddles and their ends with a learned potential, and not DFT (75 atoms): 7 s on one shared H100.", "rev-vdW-DF2 force constants of an adsorbate by finite differences in our DFT code, 2 runs (75 atoms): 271 to 505 s each on 16 vCPUs (AMD EPYC)."]}